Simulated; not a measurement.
{"formula": "RbPrS2", "space_group": "R-3m", "property": "infrared spectrum", "method": {"name": "r²SCAN+rVV10, from the harmonic vibrations at Γ and the Born charges, with the response to a field in r²SCAN", "program": "our DFT code", "known_error": "In our tests of r²SCAN on 200 measured infrared and Raman lines of 41 crystals, half of the frequencies were within 1.6% and nine in ten within 7%, soft ones worst, but no intensity was compared with a measurement; none of those tests used our PAW files with 4f in the core."}, "notes": ["By symmetry, the optical modes are A1g + Eg, seen in Raman spectra alone; and 2A2u + 2Eu, seen in infrared spectra alone.", "Only a few kinds of bond are examined in naming a mode's motion, so it may also stretch others.", "The lines are at their harmonic, transverse frequencies. Stability away from Γ wasn't calculated. Intensities are areas, averaged over directions and for a mole of the formula as it's written. A relative one has the largest as 100, and is null where symmetry forbids the line. Brackets give the direction of the field that is absorbed. Only the main shares of the kinetic energy are given.", "The remaining notes are on the crystal's structure and ground state.", "Pr is calculated as trivalent, with its 4f electrons held in the core, so their moment and levels are left out. Its PAW file is pslibrary's, regenerated with an added f projector that was set by agreement with VASP.", "The gap in r²SCAN+rVV10 is usually too narrow, but the 4f levels that are left out, above all Pr's and Tb's, can really lie inside a wide gap, and make the real one narrower still."], "structure": {"cell": {"a": 4.229, "c": 22.899}, "sites": [["Rb", "3a", 0, 0, 0], ["Pr", "3b", 0, 0, 0.5], ["S", "6c", 0, 0, 0.2339]], "relaxed_in": "r²SCAN+rVV10", "starting_structure": "a measured one from the Crystallography Open Database"}, "values": {"infrared_active_lines": 4, "strongest_line_cm-1": 168, "its_intensity_km_per_mol": 1236, "total_intensity_km_per_mol": 1522, "highest_polar_longitudinal_frequency_cm-1": 286, "lines": [{"frequency_cm-1": 74, "symmetry": "Eu (⊥ c)", "relative_intensity": 0, "raman_active": false, "kinetic_energy": "Rb 68%, Pr 30%"}, {"frequency_cm-1": 121, "symmetry": "A2u (∥ c)", "relative_intensity": 5, "raman_active": false, "kinetic_energy": "Rb 70%, Pr 18%"}, {"frequency_cm-1": 168, "symmetry": "Eu (⊥ c)", "relative_intensity": 100, "raman_active": false, "kinetic_energy": "S 76%, Pr 22%", "motion": "stretches Pr–S"}, {"frequency_cm-1": 207, "symmetry": "Eg", "relative_intensity": null, "raman_active": true, "kinetic_energy": "S 100%", "motion": "stretches Pr–S"}, {"frequency_cm-1": 227, "symmetry": "A2u (∥ c)", "relative_intensity": 18, "raman_active": false, "kinetic_energy": "S 67%, Pr 33%", "motion": "stretches Pr–S"}, {"frequency_cm-1": 259, "symmetry": "A1g", "relative_intensity": null, "raman_active": true, "kinetic_energy": "S 100%"}]}, "ground_state": {"method": "r²SCAN+rVV10", "program": "our DFT code", "energy_above_hull_meV_per_atom": 0, "magnetic_order_without_4f_moments": "none"}, "notes_on_the_results": {"notes": ["The Born charges, as means over directions and each element's atoms, are 1.27 for Rb, 3.69 for Pr and −2.48 for S. A line's dipole needn't follow from the mean Born charges, since their principal values run from 1.03 to 1.75 for Rb, from 2.06 to 4.50 for Pr and from −2.77 to −1.91 for S."]}, "run_times": {"this_property": ["Our DFT code, r²SCAN+rVV10 finite-difference Γ-point phonons with their ground state (4 atoms, 196 k-points): 74 s on 16 vCPUs (AMD EPYC).", "Our DFT code, r²SCAN DFPT permittivity and Born charges with their ground state (4 atoms, 196 k-points, 256-point k-mesh for the field's response in a reduced basis, 672-point k-mesh for the sum of the electric susceptibility): 1.9 min on 4 vCPUs (AMD EPYC).", "Together these used 27 vCPU-minutes."]}}